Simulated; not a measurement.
{"formula": "CaLaFeMoO6", "space_group": "Pc", "property": "refractive index and optical absorption", "method": {"name": "r²SCAN+U by independent particles, moved to HSE06's gap, without excitons, local fields, phonons or spin–orbit coupling", "program": "dft", "known_error": "We have no test on magnets, and in our tests on 54 other crystals with direct gaps over 1.2 eV, it missed the refractive index measured below the gap by 3% on average."}, "notes": ["Those differ slightly, which adds to the error of any difference between the runs, and can by itself fail a check.", "In a magnet one shift for all transitions is crude, and those within an ion's own shell, which colour many such crystals, are missing. r²SCAN+U misplaces the f levels of La, so the transitions from or to them are unreliable.", "The onsets share the error of HSE06's gap. In our tests on 44 magnetic insulators of 3d metals, HSE06 missed the measured gap, mostly an edge of absorption, by 0.7 eV on average, and was usually too wide.", "Coordinates of k are in the reciprocal axes of the conventional cell.", "The remaining notes are on the crystal's structure and ground state.", "The gap in r²SCAN+U may be too narrow, but a U on Mo or W can also open a gap in a crystal that is really a metal.", "r²SCAN+U can choose the wrong magnetic order, or give one to a crystal that really has none."], "caution": "Some of these results are doubtful; see the notes after them.", "structure": {"cell": {"a": 5.534, "b": 5.641, "c": 9.513, "beta": 124.9}, "sites": [["Ca", "2a", 0, 0.2004, 0], ["La", "2a", 0.4712, 0.2892, 0.4962], ["Fe", "2a", 0.2345, 0.2504, 0.7492], ["Mo", "2a", 0.7338, 0.2493, 0.2478], ["O", "2a", 0.0776, 0.0343, 0.2958], ["O", "2a", 0.3837, 0.4596, 0.1993], ["O", "2a", 0.4875, 0.0373, 0.7067], ["O", "2a", 0.578, 0.2699, 1.0005], ["O", "2a", 0.9038, 0.2242, 0.498], ["O", "2a", 0.9796, 0.4588, 0.7949]], "relaxed_in": "r²SCAN+U (U = 2.5 eV on Fe and 2.7 eV on Mo)", "starting_structure": "a calculated one from the Materials Project"}, "values": {"refractive_index_at_long_wavelengths": 2.51, "electronic_permittivity": 6.3, "refractive_index_at_589_nm": 1.99, "refractive_index_at_589_nm_by_polarisation": {"nearly perpendicular to the ab plane": 1.7, "at 9° from a": 2.06, "along b": 2.18}, "birefringence_at_long_wavelengths": 0.127, "birefringence_at_589_nm": 0.485, "abbe_number": null, "onset_of_direct_absorption_at_1_per_μm_eV": 1.33, "onset_above_band_gap_eV": 0.16, "onset_of_direct_absorption_at_10_per_μm_eV": 1.59, "direct_absorption_at_589_nm_per_μm": 15, "efficiency_of_an_ideal_solar_cell_0.5_μm_thick_by_direct_absorption_percent": 27.6}, "ground_state": {"method": "r²SCAN+U", "program": "dft", "energy_above_hull_meV_per_atom": 17, "magnetic_order": "ferrimagnetic"}, "notes_on_the_results": {"notes": ["Every transition is moved up by 0.20 eV, which makes the least direct gap 1.27 eV, as in HSE06. The band gap in HSE06 is 1.17 eV, and without phonons nothing is absorbed between the two.", "The transition across r²SCAN+U's least direct gap, at a point near k = (0.5, 0.44, 0), is weak: its Kane energy 2|p|²/m is 0.04 eV, as a mean over polarisations. No transition at that point up to 3.0 eV higher has a mean Kane energy of 1 eV.", "Some polarisation reaches 1 per μm at 1.29 eV, and at 1.44 eV all of them do, a spread of 0.15 eV. The first polarisation lies nearly perpendicular to the ab plane and the last at 4° from a, 78° apart.", "Up to 8 eV, the mean ε₂, smoothed, has peaks of 5.7 at 1.7 eV, 3.6 at 4.4 eV and 3.8 at 5.8 eV.", "Light of 589 nm lies above the direct gap, so the index there is the real part of a complex one, which we haven't tested and which can change fast with the wavelength. The mean index doesn't rise from 656 nm to 486, where it is 2.39 and 2.00, so it has no Abbe number.", "Sunlight (AM1.5G) offers 41.3 mA/cm² above the band gap of 1.17 eV, of which a film 500 nm thick on a mirror, with no reflection at its front, absorbs 34.2 by direct transitions. With only the radiative loss of a perfect absorber with that gap, a film's efficiency would be 27.6%.", "HSE06 can hold up moments and open a false gap in a compound of a 4d or 5d metal that is really a metal, as many ruthenates and molybdates are."]}, "run_times": {"this_property": ["HSE06 single point with band energies (20 atoms, 36 k-points, bands at 9 k-points, spin-polarised): 2.5 min on 16 vCPUs (Intel Xeon).", "PBEsol+U single point, 2 runs (20 atoms, 12 k-points, spin-polarised): 18 to 21 s each on 4 vCPUs (Intel Xeon).", "PBEsol+U search for the lowest filling of the orbitals (20 atoms, 12 k-points, spin-polarised, light settings): 2.1 min on 4 vCPUs (Intel Xeon Platinum 8488C).", "HSE06 single point with band energies (20 atoms, 36 k-points, bands at 9 k-points, spin-polarised): 7.3 min on 16 vCPUs (AMD EPYC).", "r²SCAN+U single point with independent-particle optics, 2 runs (20 atoms, 150 k-points, spin-polarised): 4.0 min (1 k-point for the optics, 80 empty bands) and 73 min (110 empty bands) on 4 vCPUs.", "Together these used 7.9 vCPU-hours."]}}